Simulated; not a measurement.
{"formula": "Na3Ba3As2P", "space_group": "P-62m", "property": "relaxed structure and formation energy", "method": {"name": "r²SCAN+rVV10", "program": "dft"}, "notes": ["A learned potential took the relaxation's first steps, and DFT finished it. No distortion of lower symmetry was looked for, except any that an order of spins or orbitals brings, so the crystal may be unstable against one.", "The hull is built from a list of measured and predicted phases of these elements, in the same method. Most of those were relaxed by a learned potential and then loosely by DFT, which in a few left the potential's cell as it was.", "Our list of phases has no other structure of this formula, so none was compared.", "The gap in r²SCAN+rVV10 is typically 20 to 30% too narrow, by our tests."], "values": {"formation_energy_eV_per_atom": -1.047, "energy_above_hull_meV_per_atom": 5, "cohesive_energy_eV_per_atom": 3.24, "band_gap_eV": 1.17, "gap_is_direct": true, "least_direct_gap_eV": 1.17, "density_g_per_cm3": 4.17, "volume_Å3_per_atom": 29.3, "magnetic_order": "none", "dimensions_of_bonding": 3, "is_polar": false, "nearest_neighbours_Å": {"Na–P": 3.05, "Na–As": 3.12, "Ba–P": 3.28}, "neighbours": {"Na": "2 P at 3.05 Å and 2 As at 3.12 Å [NaP₂As₂ tetrahedron, angles 96 to 115°]", "Ba": "1 P at 3.28 Å and 4 As at 3.39 Å [BaPAs₄ square pyramid]", "As": "3 Na at 3.12 Å and 6 Ba at 3.39 Å [AsNa₃Ba₆ tricapped trigonal prism]", "P": "6 Na at 3.05 Å and 3 Ba at 3.28 Å"}, "shortest_distances_of_other_pairs_Å": {"Na–Na": 3.31, "Na–Ba": 3.68}, "lowest_mixture_of_other_formulas": [{"formula": "NaBaAs", "space_group": "P-62m", "share_of_atoms": 0.5, "formation_energy_eV_per_atom": -1.082, "structure_is_by_analogy": true}, {"formula": "Na3Ba3AsP2", "space_group": "P-62m", "share_of_atoms": 0.5, "formation_energy_eV_per_atom": -1.023, "structure_is_from": "OQMD"}], "energy_above_that_mixture_meV_per_atom": 5}, "structure": {"cell": {"a": 8.016, "c": 4.739}, "sites": [["Na", "3f", 0.2387, 0, 0], ["Ba", "3g", 0.5903, 0, 0.5], ["As", "2c", "1/3", "2/3", 0], ["P", "1b", 0, 0, 0.5]], "relaxed_in": "r²SCAN+rVV10", "before_relaxation": {"source": "a calculated one, made by putting other elements into a structure from the Materials Project or the Crystallography Open Database and relaxing it with the learned potential PET-OMat", "space_group": "P-62m", "cell": {"a": 8.125, "c": 4.789}, "sites": [["Na", "3f", 0.2398, 0, 0], ["Ba", "3g", 0.5935, 0, 0.5], ["As", "2c", "1/3", "2/3", 0], ["P", "1b", 0, 0, 0.5]]}}, "notes_on_the_results": {"notes": ["Through its 2 As and 2 P, Na shares edges with 2 Na and 6 Ba, and corners with 10 Na (Na–P/As–Na 102 to 143°) and 6 Ba. Through its 4 As and 1 P, Ba shares edges with 6 Na and 6 Ba, and corners with 6 Na and 10 Ba (Ba–P/As–Ba 120 to 138°).", "The formation energy is relative to bcc Na, bcc Ba, grey As and black P (measured enthalpies usually start from red P or else from white P, which lies higher).", "No moments survive from a start with parallel spins.", "The band gap is direct, at Γ."], "on_the_method": {"known_error": "On compounds with a large volume per atom in our tests, it missed measured formation enthalpies by 0.06 eV per atom and volumes by 1.7% on average. Its competing phases and elements may have used any of our builds. Put on one zero, their energies agreed within 0.13 meV per atom in nine of ten, but about one magnetic run in fifty ended in another state."}}, "run_times": {"relaxation_and_ground_state": ["The learned potential PET-MAD, first guess at the structure, which DFT may not use (9 atoms): 17 s on 4 vCPUs (AMD EPYC).", "r²SCAN+rVV10 single point, 2 runs (9 atoms): 11 s (200 k-points) and 21 s (45 k-points, spin-polarised) on 4 vCPUs.", "r²SCAN+rVV10 relaxation (9 atoms, 45 k-points, 5 steps): 12 s on 4 vCPUs (AMD EPYC).", "r²SCAN+rVV10 single point with band energies, 2 runs (9 atoms, 45 k-points): 8 s (bands at 3 k-points) and 31 s (bands at 49 k-points) on 4 vCPUs (Intel Xeon).", "Together these used 6.7 vCPU-minutes."]}}